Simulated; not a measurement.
{"formula": "Tl3Bi2TiTe6", "space_group": "C2/m", "property": "band gap", "method": {"name": "HSE06, without phonons or spin–orbit coupling", "program": "dft", "known_error": "In our tests on 44 magnetic insulators of 3d metals, HSE06 missed the measured gap, mostly an edge of absorption, by 0.7 eV on average, and was usually too wide."}, "notes": ["The least direct gap is taken within one spin.", "Spin–orbit coupling, which is left out, may narrow or close this gap.", "In our tests on 266 insulators with bismuth, it took 0.45 eV off the gap in the median, and up to 1.7.", "HSE06 can hold up moments and open a false gap in a compound that is really a metal, as many with one d electron or a mixed valence are.", "HSE06 with spin–orbit coupling isn't set up here for magnets.", "Coordinates of k are in the reciprocal axes of the conventional cell.", "The remaining notes are on the crystal's structure and ground state.", "r²SCAN+rVV10 can choose the wrong magnetic order, or give one to a crystal that really has none."], "caution": "The crystal's structure or ground state is in some doubt; see the notes after the results.", "structure": {"cell": {"a": 7.659, "b": 13.169, "c": 8.257, "beta": 107.9}, "sites": [["Tl", "2a", 0, 0, 0], ["Tl", "4g", 0, 0.3249, 0], ["Bi", "4h", 0, 0.1645, 0.5], ["Ti", "2d", 0, 0.5, 0.5], ["Te", "4i", 0.2636, 0, 0.7166], ["Te", "8j", 0.2241, 0.3457, 0.7111]], "relaxed_in": "r²SCAN+rVV10", "starting_structure": "a calculated one from the Alexandria database"}, "values": {"band_gap_eV": 0.82, "gap_type": "between opposite spins", "valence_top_at": "zone-boundary point k = (0, 0, 0.5)", "conduction_bottom_at": "zone-boundary point k = (0.5, 0.5, −0.5)", "least_direct_gap_eV": 1.12, "least_direct_gap_at": "Γ", "band_gap_with_spin_orbit_eV": null}, "ground_state": {"method": "r²SCAN+rVV10", "program": "dft", "energy_above_hull_meV_per_atom": 23, "band_gap_eV": 0.08, "band_gap_with_spin_orbit_eV": 0.0, "magnetic_order": "ferromagnetic", "kind_of_order_is_decided_in_this_method": false}, "notes_on_the_results": {"notes": ["The valence top is in the minority spin, and the conduction bottom in the other.", "The remaining notes are on the crystal's structure and ground state.", "The magnetic order is undecided, since the lowest states are too close to rank with confidence."]}, "run_times": {"this_property": ["HSE06 single point with band energies, 2 runs (12 atoms, 3×3×3 k-mesh, bands at 9 k-points, spin-polarised): 2.2 to 3.8 min each on 16 vCPUs (Intel Xeon).", "PBEsol+U single point, 2 runs (12 atoms, 8 k-points, spin-polarised): 16 to 20 s each on 4 vCPUs (Intel Xeon).", "PBEsol+U search for the lowest filling of the orbitals (12 atoms, 8 k-points, spin-polarised, light settings): 4.1 min on 4 vCPUs (Intel Xeon).", "Together these used 1.9 vCPU-hours."]}}